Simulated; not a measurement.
{"formula": "AgMnO2", "space_group": "C2/m", "property": "infrared spectrum", "method": {"name": "r²SCAN+U (U = 1.7 eV on Mn), from the harmonic vibrations at Γ and the Born charges, with those charges from Berry phases, and with the electronic permittivity in HSE06", "program": "dft", "known_error": "In our tests of r²SCAN on 200 measured infrared and Raman lines of 41 crystals, half of the frequencies were within 1.6% and nine in ten within 7%, soft ones worst, but no intensity was compared with a measurement; none of those tests was on a magnet."}, "notes": ["In our tests HSE06's electronic permittivity was 5% below the measured one in MnO, and 7 to 25% below PBEsol+U's in four oxides.", "Only a few kinds of bond are examined in naming a mode's motion, so it may also stretch others.", "The magnetic order has less symmetry than the atoms, and the modes are averaged over its domains, so any splitting that it causes is left out.", "The lines are at their harmonic, transverse frequencies. Stability away from Γ wasn't calculated. Intensities are areas, averaged over directions and for a mole of the formula as it's written. A relative one has the largest as 100, and is null where symmetry forbids the line. Brackets give the direction of the field that is absorbed. Only the main shares of the kinetic energy are given.", "The remaining notes are on the crystal's structure and ground state.", "In our tests on oxides, the gap in r²SCAN with a U missed measured ones by 0.5 eV on average, and was about as often too wide as too narrow.", "r²SCAN+U can choose the wrong magnetic order, or give one to a crystal that really has none."], "caution": "The crystal's structure or ground state is in some doubt; see the notes after the results.", "values": {"infrared_active_lines": 6, "strongest_line_cm-1": 493, "its_intensity_km_per_mol": 1248, "total_intensity_km_per_mol": 2300, "highest_polar_longitudinal_frequency_cm-1": 703, "lines": [{"frequency_cm-1": 82, "symmetry": "Bu (⊥ b)", "relative_intensity": 0, "raman_active": false, "kinetic_energy": "Ag 44%, Mn 41%"}, {"frequency_cm-1": 92, "symmetry": "Au (∥ b)", "relative_intensity": 0, "raman_active": false, "kinetic_energy": "Ag 45%, Mn 39%, O 17%"}, {"frequency_cm-1": 253, "symmetry": "Bu (⊥ b)", "relative_intensity": 15, "raman_active": false, "kinetic_energy": "Mn 52%, O 27%, Ag 21%"}, {"frequency_cm-1": 307, "symmetry": "Ag", "relative_intensity": null, "raman_active": true, "kinetic_energy": "O 100%", "motion": "stretches Mn–O"}, {"frequency_cm-1": 359, "symmetry": "Bu (⊥ b)", "relative_intensity": 21, "raman_active": false, "kinetic_energy": "O 50%, Mn 28%, Ag 22%"}, {"frequency_cm-1": 384, "symmetry": "Bg", "relative_intensity": null, "raman_active": true, "kinetic_energy": "O 100%", "motion": "stretches Mn–O"}, {"frequency_cm-1": 493, "symmetry": "Au (∥ b)", "relative_intensity": 100, "raman_active": false, "kinetic_energy": "O 67%, Mn 33%", "motion": "stretches Mn–O"}, {"frequency_cm-1": 622, "symmetry": "Bu (⊥ b)", "relative_intensity": 48, "raman_active": false, "kinetic_energy": "O 75%, Mn 23%", "motion": "stretches Mn–O"}, {"frequency_cm-1": 635, "symmetry": "Ag", "relative_intensity": null, "raman_active": true, "kinetic_energy": "O 100%"}]}, "structure": {"cell": {"a": 5.595, "b": 2.901, "c": 6.348, "beta": 101.94}, "sites": [["Ag", "2a", 0, 0, 0], ["Mn", "2d", 0, 0.5, 0.5], ["O", "4i", 0.099, 0, 0.3353]], "relaxed_in": "r²SCAN+U (U = 1.7 eV on Mn)", "starting_structure": "a calculated one from the Materials Cloud three-dimensional crystals database, as copied in the data set Massive Atomic Diversity"}, "ground_state": {"method": "r²SCAN+U", "program": "dft", "energy_above_hull_meV_per_atom": 0, "magnetic_order": "antiferromagnetic"}, "notes_on_the_results": {"notes": ["By symmetry, the optical modes are 2Ag + Bg, seen in Raman spectra alone; and 2Au + 4Bu, seen in infrared spectra alone.", "The Born charges, as means over directions and each element's atoms, are 1.07 for Ag, 3.11 for Mn and −2.09 for O. A line's dipole needn't follow from the mean Born charges, since their principal values run from 0.60 to 1.93 for Ag, from 1.99 to 4.64 for Mn and from −2.66 to −1.61 for O.", "The remaining notes are on the crystal's structure and ground state.", "In its magnetic order, a distortion strains the crystal by up to 0.3%, which is averaged out in the structure that is given."]}, "run_times": {"this_property": ["r²SCAN+U finite-difference Γ-point phonons with their ground state (8 atoms, 216 k-points, spin-polarised): 7.4 min on 16 vCPUs (AMD EPYC).", "r²SCAN+U single point with Berry-phase polarisation, 13 runs (8 atoms, 504 k-points, spin-polarised): 48 s to 1.8 min each on 16 vCPUs, summing to 18 min.", "HSE06 single point (8 atoms, 84 k-points, spin-polarised): 2.9 min on 16 vCPUs (AMD EPYC).", "HSE06 DFPT permittivity and Born charges with their ground state (8 atoms, 84 k-points, spin-polarised): 10 min on 16 vCPUs (AMD EPYC).", "Together these used 10 vCPU-hours."]}}